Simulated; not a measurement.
{"step": "SiCl3CH3* → CH3* + SiCl3*", "face": "C49-TiSi₂(021)", "about": "Part of a network of reactions for the thermal atomic layer deposition of TiSi2 on itself. The slab was cut from the crystal at rev-vdW-DF2's lattice (a = 3.537, b = 13.585, c = 3.572 Å), and is 8.6 Å thick, with its lowest 56% of atoms held and Si outermost. In rev-vdW-DF2 it had the lowest surface energy, by only 0.1%, of 34 endings of 9 low-index faces that aren't polar, each in its smallest cell, at chemical potentials midway between those of the film's equilibria with its two neighbouring solids. In rev-vdW-DF2's tests of this slab with Cl, CO and an adatom, a finer k-mesh than the energies' moved an energy of adsorption by up to 0.010 eV (0.7%), a wider cell (where the site was the same) by 0.01 eV (0.8%), and more held layers by 0.04 eV (3.3%), where the percentages are of those energies' mean size. By rev-vdW-DF2's static energies this ending would take up more Si even at the film's Si-poor limit, so a lone fragment here binds to a face that would probably be partly covered. The solid TiSi2 of a cycle's reactions is the usual form, against which this one's static energy is -0.015 eV an atom in rev-vdW-DF2. The film is taken to be this form of the crystal, though it may grow in another, or be amorphous.", "method": "Plane-wave PAW DFT in our DFT code. rev-vdW-DF2 made the structures and vibrations, from starts that learned potentials proposed, and r²SCAN+rVV10, optB88-vdW and RPBE are single points on those structures. optB88-vdW is close kin to rev-vdW-DF2, so their agreement shows little, and RPBE has no dispersion, so it binds large fragments too weakly. A star marks what is adsorbed. Each fragment is alone in its cell on a clean face, where a film that grows is crowded and rough. Energies are electronic, with no zero-point energy unless they say so. The slab is Ti30Si60, with its lowest 50 atoms held, in a cell of 1.36 nm² by 27.5 Å, with a dipole correction. Its k-mesh is 2×2 shifted for structures and 3×3 for energies, which are extrapolated from a Gaussian smearing of 0.2 eV. Each energy had a search for lower electronic states. rev-vdW-DF2's also tested for a magnet, and the other methods have spin only where it found one. Wavenumbers are with the slab held still, so by the reduced mass the stretch of a bond to one of its atoms is too low, by up to about half where that atom is much the lighter. Reactants and products are each at their lowest found, and apart, from runs that aren't among those timed here. For a metal complex that any cycle doses, a whole silane, H2, O2, O3 and N2O, that is only among the forms in which it lands from the gas. Free molecules and solids were relaxed in rev-vdW-DF2 too, in cells and meshes of their own, and each method has one cutoff for them and the slab. Atoms count as bonded within 1.22 times the sum of their covalent radii plus 0.1 Å, and hollows of different stacking aren't told apart.", "search": "The learned potential PET-MAD began 36 scans and 80 guesses with the bonds half made, and refined the lowest, which it also tried at 24 other places. Another learned potential climbed from 32 copies of the lowest tops. DFT tried 3 of the lowest paths, and a lower one may exist. Moves between sites and conformers are taken to be faster than the step. One calculator jumped between all these structures, which is the likely cause of any warning on its trajectory's energy.", "known_errors": ["Against 15 barriers of small molecules on Ru, Rh, Ir and NiAl, derived from measurements (three are those of functionals that match molecular beams, one of them RPBE), the mean absolute error was 0.41 eV (46% of the mean size) in rev-vdW-DF2, 0.50 (55%) in r²SCAN+rVV10, 0.35 (39%) in optB88-vdW and 0.16 (18%) in RPBE. On average rev-vdW-DF2 put the 7 from the gas 0.56 eV (77%) too low, the 5 splittings on the surface 0.29 eV (31%) too low and the 3 recombinations 0.28 eV (22%) too high. In rev-vdW-DF2, 29 differences between them of over 0.2 eV (0.87 on average) were 58% off, and 86% had the right sign. So rev-vdW-DF2 missed our pass mark (0.2 eV and 25%, with differences under 50% off and 85% right in sign). RPBE met it. Trends between faces are barely tested. No measured case had a halogen, a precursor or a large ligand, or was on Mo or a silicide.", "A random 162 steps were searched again on PET-MAD alone, about three times as hard and from another seed. In rev-vdW-DF2 its top was over 0.1 eV lower (about 14% of a typical barrier) in 24, and that much higher in 11. Only 10 of the lower ones were converged saddles that lead to the products, and those were at most 0.5 eV lower.", "As a test of the program alone, VASP made r²SCAN+rVV10 single points on the same structures for 1099 steps of smaller fragments without spin. Its barriers differed from our DFT code's by a mean 0.004 eV (0.6% of their mean size), and by at most 0.03."], "outcome": "The top is a saddle that was converged on DFT's forces, with a negative curvature along its mode. DFT relaxations from its two sides gave the structures before and after it. Those could stop at 0.05 eV/Å, so either may be a shelf and no true minimum.", "top_above_the_reactants_eV": {"rev-vdW-DF2": 1.71, "r²SCAN+rVV10": 1.87, "optB88-vdW": 1.81, "RPBE": 2.18, "range": "0.47 eV, 25% of their mean size (0.16 eV without RPBE)"}, "top_above_the_free_molecule_eV": {"rev-vdW-DF2": 1.33, "r²SCAN+rVV10": 1.48, "optB88-vdW": 1.32, "RPBE": 2.35, "range": "1.03 eV, 64% of their mean size (0.16 eV without RPBE)", "signs": "agree"}, "reaction_energy_eV": {"rev-vdW-DF2": -0.7, "r²SCAN+rVV10": -0.84, "optB88-vdW": -0.63, "RPBE": -0.14, "range": "0.70 eV, 121% of their mean size (0.21 eV without RPBE)", "signs": "agree"}, "rates": {"about": "By transition-state theory, at kT/h over the highest in free energy of the top and the two sides, with no tunnelling, diffusion or count of equivalent paths. Where two fragments meet, a constant is per site, and is to be multiplied by both coverages. The adsorbate's atoms vibrate harmonically on a rigid slab, with imaginary modes and those under 50 cm⁻¹ raised to that, which understates the entropy of what is loosely bound.", "°C": [200, 300, 400], "forward": {"rev-vdW-DF2_zero_point_change_to_the_top_eV": -0.07, "rev-vdW-DF2_prefactor_over_the_top_at_300_°C_per_s": "7.2e+11", "log10_rate_constant_per_s": {"rev-vdW-DF2": [-5.7, -2.6, -0.4], "r²SCAN+rVV10": [-7.4, -4.0, -1.6], "optB88-vdW": [-6.8, -3.5, -1.2], "RPBE": [-10.7, -6.7, -3.9], "range": [5.0, 4.1, 3.5], "range_without_RPBE": [1.7, 1.4, 1.2]}}, "backward": {"rev-vdW-DF2_zero_point_change_to_the_top_eV": -0.04, "rev-vdW-DF2_prefactor_over_the_top_at_300_°C_per_s": "4.0e+12", "log10_rate_constant_per_s": {"rev-vdW-DF2": [-12.8, -8.3, -5.2], "r²SCAN+rVV10": [-15.9, -10.9, -7.4], "optB88-vdW": [-13.1, -8.6, -5.4], "RPBE": [-11.7, -7.5, -4.4], "range": [4.2, 3.4, 3.0], "range_without_RPBE": [3.1, 2.6, 2.2]}}, "from_the_gas": {"about": "Of an ideal gas that is trapped at every collision, and then either leaves or takes this step, on 15 sites a nm².", "collisions_per_site_and_s_at_10_Pa": [6600.0, 6000.0, 5500.0], "log10_chance_per_collision": {"rev-vdW-DF2": [-18.3, -15.7, -13.8], "r²SCAN+rVV10": [-19.9, -17.0, -15.0], "optB88-vdW": [-18.2, -15.6, -13.8], "RPBE": [-29.2, -24.7, -21.5], "range": [11.0, 9.1, 7.7], "range_without_RPBE": [1.7, 1.4, 1.2]}}}, "in_rev-vdW-DF2": {"apart": {"SiCl3CH3*": "no bond to the slab", "CH3*": "C to 1 Si; H to 1 Ti", "SiCl3*": "Si to 1 Si"}, "along_the_path": {"before": {"eV_against_the_top_on_the_structures_mesh": -1.69, "parting_C1–Si5_Å": 1.85, "bonded": "no bond to the slab"}, "top": {"eV_against_the_top_on_the_structures_mesh": 0.0, "parting_C1–Si5_Å": 2.28, "bonded": "C to 1 Ti; H to 1 Ti; Si to 1 Si"}, "after": {"eV_against_the_top_on_the_structures_mesh": -2.21, "parting_C1–Si5_Å": 4.35, "bonded": "C to 1 Si; H to 1 Ti; Si to 1 Si"}}, "at_the_top": {"bonds_to_the_slab_Å": {"C1–Ti(s)": [2.63], "H3–Ti(s)": [2.09], "Si5–Si(s)": [2.52]}, "own_bonds_Å": {"C1–H2": 1.09, "C1–H3": 1.11, "C1–H4": 1.09, "C1–Si5": 2.28, "Si5–Cl6": 2.09, "Si5–Cl7": 2.1, "Si5–Cl8": 2.16}, "bader_charge_e": -0.4, "bader_charges_e": {"C1": -0.46, "H2": 0.07, "H3": -0.0, "H4": 0.08, "Si5": 2.06, "Cl6": -0.72, "Cl7": -0.72, "Cl8": -0.71}, "work_function_eV": {"clean": 4.95, "with_it": 5.54}, "d_band_centre_of_the_bonded_atoms_when_clean_eV": 1.01, "largest_move_of_a_slab_atom_Å": 0.14, "wavenumbers_cm-1": "449i 17 28 40 79 92 100 176 182 238 265 287 338 388 449 515 723 767 936 1241 1367 2759 3015 3106", "structure_Å": "C1 0.00 0.00 1.39; H2 -0.87 0.49 0.95; H3 1.04 0.04 1.00; H4 -0.15 -0.79 2.13; Si5 0.44 1.96 2.47; Cl6 -1.32 1.74 3.57; Cl7 2.10 1.11 3.42; Cl8 0.81 4.03 2.92; Ti(s) 0.90 0.21 -1.08; Si(s) 0.67 2.67 0.06"}}, "notes": ["SiCl3CH3* is taken as it lands from the gas, with no full bond from its Si to the slab. A form with one may be much lower, and may be the one in which it lands on another face.", "In RPBE the reactant lies above the free molecule at this structure, so that method's rates here mean little."], "run_times": ["a search for a fragment's poses with the learned potential PET-MAD (98 atoms): 634 s on 16 vCPUs (Intel Xeon).", "a search for a step's saddles with the learned potential PET-MAD (98 atoms): 5,234 s on 16 vCPUs (AMD EPYC).", "rev-vdW-DF2 search for a saddle and its ends in our DFT code, with the learned potential PET-MAD choosing the steps, 2 runs (98 atoms): 642 to 1,171 s each on 16 vCPUs (AMD EPYC).", "rev-vdW-DF2 relaxation of a slab in our DFT code (90 atoms): 52 s on 16 vCPUs (Intel Xeon).", "rev-vdW-DF2 single point on a slab in our DFT code, with a search for lower electronic states, 3 runs (90 to 98 atoms): 22 to 689 s each on 16 vCPUs (AMD EPYC, Intel Xeon).", "r²SCAN+rVV10 single point on a slab in our DFT code, with a search for lower electronic states, 2 runs (90 to 98 atoms): 124 to 349 s each on 16 vCPUs (AMD EPYC, Intel Xeon).", "optB88-vdW single point on a slab in our DFT code, with a search for lower electronic states, 2 runs (90 to 98 atoms): 68 to 228 s each on 16 vCPUs (Intel Xeon).", "RPBE single point on a slab in our DFT code, with a search for lower electronic states, 2 runs (90 to 98 atoms): 38 to 69 s each on 16 vCPUs (AMD EPYC).", "searches for saddles and their ends with a learned potential, and not DFT (98 atoms): 26 s on one shared H100.", "rev-vdW-DF2 force constants of an adsorbate by finite differences in our DFT code, 2 runs (98 atoms): 712 to 788 s each on 16 vCPUs (AMD EPYC, Intel Xeon)."]}